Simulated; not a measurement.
{"formula": "InTaO4", "space_group": "P2/c", "property": "cell", "units": {"volume": "Å³ per atom", "a": "Å", "b": "Å", "c": "Å", "β": "degrees"}, "notes": ["The measured volume is a single paper's, mostly at room temperature, and other papers' can differ from it by 1 or 2%.", "A calculated cell leaves out zero-point and thermal expansion, unless its method names them.", "The starting structure is a measured one from the Crystallography Open Database, with 12 atoms in the primitive cell.", "A method without structure_from relaxed the crystal itself. Its time sums all of its runs on this crystal, with any search of magnetic orders. A method with structure_from starts from that ground state, whose runs its time leaves out, and so does one with relaxed_again_from, which then relaxes the crystal by its own method. Runs on elements and free atoms, which many crystals share, are mostly left out too. Machines differ, so like runs' times can differ severalfold. K-points are counted before symmetry."], "calculated": {"the local density approximation": [{"method": "LDA", "program": "our DFT code", "values": {"volume": 11.75, "a": 4.796, "b": 5.746, "c": 5.118, "β": 91.14}, "vCPU_hours": 0.089, "longest_run": "Our DFT code, LDA single point with band energies (12 atoms, 72 k-points, bands at 149 k-points): 32 s on 4 vCPUs (Intel Xeon)"}], "GGAs": [{"method": "AM05", "program": "VASP 6.6.1", "values": {"volume": 12.11, "a": 4.839, "b": 5.813, "c": 5.166, "β": 91.27}}, {"method": "BLYP", "program": "our DFT code", "values": {"volume": 12.84, "a": 4.92, "b": 5.943, "c": 5.274, "β": 91.35}, "vCPU_hours": 0.062, "longest_run": "Our DFT code, BLYP relaxation (12 atoms, 72 k-points, 10 steps): 21 s on 4 vCPUs (AMD EPYC)"}, {"method": "PBE", "program": "VASP 6.6.1", "values": {"volume": 12.48, "a": 4.884, "b": 5.877, "c": 5.22, "β": 91.35}}, {"method": "PBE", "program": "our DFT code", "values": {"volume": 12.48, "a": 4.885, "b": 5.875, "c": 5.218, "β": 91.35}, "vCPU_hours": 0.068, "longest_run": "Our DFT code, PBE single point with band energies (12 atoms, 60 k-points, bands at 149 k-points): 29 s on 4 vCPUs (Intel Xeon)"}, {"method": "PBEsol", "program": "our DFT code", "values": {"volume": 12.07, "a": 4.837, "b": 5.802, "c": 5.161, "β": 91.27}, "vCPU_hours": 0.11, "longest_run": "Our DFT code, PBEsol relaxation (12 atoms, 72 k-points, 6 steps): 56 s on 4 vCPUs (Intel Xeon)"}, {"method": "PBEsol", "program": "VASP 6.6.1", "values": {"volume": 12.07, "a": 4.835, "b": 5.804, "c": 5.163, "β": 91.24}}, {"method": "revPBE", "program": "our DFT code", "values": {"volume": 12.7, "a": 4.912, "b": 5.917, "c": 5.245, "β": 91.45}, "vCPU_hours": 0.091, "longest_run": "Our DFT code, revPBE single point (12 atoms, 72 k-points, spin-polarised): 32 s on 4 vCPUs (Intel Xeon)"}, {"method": "RPBE", "program": "our DFT code", "values": {"volume": 12.78, "a": 4.922, "b": 5.933, "c": 5.256, "β": 91.48}, "vCPU_hours": 0.12, "longest_run": "Our DFT code, RPBE relaxation (12 atoms, 72 k-points, 8 steps): 74 s on 4 vCPUs (Intel Xeon)"}, {"method": "PBEsol, at 300 K with vibrations, on the crystal relaxed again in that", "program": "Our DFT code; the learned potential PET-OMAD; the learned potential PET-MAD; the learned potential PET-OMat", "relaxed_again_from": "r²SCAN", "calculation": "quasi-harmonic phonons", "notes": ["Learned potentials only chose its wavevectors and screened its stability."], "values": {"volume": 12.16}, "details": {"volume": "and 12.07 without them"}, "vCPU_hours": 0.82, "longest_run": "Our DFT code, PBEsol single point (24 atoms, 36 k-points): 35 s on 4 vCPUs (Intel Xeon)"}], "GGAs with dispersion forces": [{"method": "BEEF-vdW", "program": "VASP 6.6.1", "values": {"volume": 12.57, "a": 4.892, "b": 5.893, "c": 5.231, "β": 91.35}}, {"method": "optB86b-vdW", "program": "VASP 6.6.1", "values": {"volume": 12.23, "a": 4.854, "b": 5.83, "c": 5.188, "β": 91.28}}, {"method": "optB88-vdW", "program": "VASP 6.6.1", "values": {"volume": 12.35, "a": 4.865, "b": 5.85, "c": 5.206, "β": 91.28}}, {"method": "PBE+D3", "program": "our DFT code", "values": {"volume": 12.27, "a": 4.859, "b": 5.838, "c": 5.192, "β": 91.31}, "vCPU_hours": 0.098, "longest_run": "Our DFT code, PBE+D3 relaxation (12 atoms, 72 k-points, 8 steps): 54 s on 4 vCPUs (Intel Xeon)"}, {"method": "rev-vdW-DF2", "program": "VASP 6.6.1", "values": {"volume": 12.26, "a": 4.856, "b": 5.836, "c": 5.193, "β": 91.27}}, {"method": "revPBE+D3", "program": "our DFT code", "values": {"volume": 12.29, "a": 4.859, "b": 5.843, "c": 5.195, "β": 91.33}, "vCPU_hours": 0.14, "longest_run": "Our DFT code, revPBE+D3 relaxation (12 atoms, 72 k-points, 6 steps): 52 s on 4 vCPUs (Intel Xeon)"}, {"method": "rVV10", "program": "VASP 6.6.1", "values": {"volume": 12.59, "a": 4.893, "b": 5.89, "c": 5.245, "β": 91.24}}, {"method": "vdW-DF-cx", "program": "VASP 6.6.1", "values": {"volume": 12.12, "a": 4.843, "b": 5.811, "c": 5.171, "β": 91.27}}, {"method": "vdW-DF2", "program": "VASP 6.6.1", "values": {"volume": 13.05, "a": 4.941, "b": 5.973, "c": 5.308, "β": 91.27}}, {"method": "vdW-DF3-opt2", "program": "VASP 6.6.1", "values": {"volume": 12.21, "a": 4.851, "b": 5.827, "c": 5.186, "β": 91.26}}], "meta-GGAs": [{"method": "LAK", "program": "VASP 6.6.1", "values": {"volume": 12.35, "a": 4.872, "b": 5.845, "c": 5.206, "β": 91.33}}, {"method": "MS2", "program": "VASP 6.6.1", "values": {"volume": 12.07, "a": 4.838, "b": 5.804, "c": 5.16, "β": 91.33}}, {"method": "revTPSS", "program": "VASP 6.6.1", "values": {"volume": 12.21, "a": 4.866, "b": 5.817, "c": 5.178, "β": 91.34}}, {"method": "r²SCAN", "program": "our DFT code", "values": {"volume": 12.09, "a": 4.843, "b": 5.799, "c": 5.168, "β": 91.31}, "vCPU_hours": 0.11, "longest_run": "Our DFT code, r²SCAN relaxation (12 atoms, 72 k-points, 5 steps): 29 s on 4 vCPUs (AMD EPYC)"}, {"method": "r²SCAN", "program": "VASP 6.6.1", "values": {"volume": 12.11, "a": 4.842, "b": 5.803, "c": 5.172, "β": 91.32}}, {"method": "r²SCAN", "program": "ABINIT 10.8.3", "values": {"volume": 12.09, "a": 4.838, "b": 5.801, "c": 5.17, "β": 91.33}}, {"method": "r²SCAN+D3", "program": "our DFT code", "values": {"volume": 12.0, "a": 4.833, "b": 5.782, "c": 5.156, "β": 91.3}, "vCPU_hours": 0.1, "longest_run": "Our DFT code, r²SCAN+D3 relaxation (12 atoms, 72 k-points, 5 steps): 16 s on 4 vCPUs (AMD EPYC)"}, {"method": "r²SCAN+D4", "program": "our DFT code", "values": {"volume": 12.02, "a": 4.835, "b": 5.785, "c": 5.158, "β": 91.3}, "vCPU_hours": 0.12, "longest_run": "Our DFT code, r²SCAN+D4 single point (12 atoms, 256 k-points): 32 s on 4 vCPUs (Intel Xeon)"}, {"method": "r²SCAN+rVV10", "program": "our DFT code", "values": {"volume": 11.99, "a": 4.832, "b": 5.779, "c": 5.154, "β": 91.3}, "vCPU_hours": 0.27, "longest_run": "Our DFT code, r²SCAN+rVV10 single point (12 atoms, 72 k-points, spin-polarised): 19 s on 4 vCPUs (AMD EPYC)"}, {"method": "SCAN", "program": "VASP 6.6.1", "values": {"volume": 11.99, "a": 4.832, "b": 5.787, "c": 5.148, "β": 91.25}}, {"method": "r²SCAN, at 300 K with vibrations", "program": "Our DFT code; the learned potential PET-OMAD; the learned potential PET-MAD; the learned potential PET-OMat", "structure_from": "r²SCAN", "calculation": "quasi-harmonic phonons", "notes": ["Learned potentials only chose its wavevectors and screened its stability."], "values": {"volume": 12.18}, "details": {"volume": "and 12.09 without them"}, "vCPU_hours": 1.7, "longest_run": "Our DFT code, r²SCAN single point (24 atoms, 36 k-points): 85 s on 4 vCPUs (Intel Xeon)"}], "hybrid functionals": [{"method": "B3LYP", "program": "our DFT code", "values": {"volume": 12.39, "a": 4.868, "b": 5.86, "c": 5.214, "β": 91.31}, "vCPU_hours": 0.31, "longest_run": "Our DFT code, B3LYP relaxation (12 atoms, 24 k-points, 6 steps): 20 s on 16 vCPUs (AMD EPYC)"}, {"method": "HSE06", "program": "our DFT code", "values": {"volume": 12.06, "a": 4.837, "b": 5.798, "c": 5.163, "β": 91.35}, "vCPU_hours": 1.2, "longest_run": "Our DFT code, HSE06 relaxation (12 atoms, 24 k-points, 5 steps): 2.1 min on 16 vCPUs (Intel Xeon)"}, {"method": "HSE06", "program": "VASP 6.6.1", "values": {"volume": 12.04, "a": 4.837, "b": 5.793, "c": 5.16, "β": 91.38}}, {"method": "HSE06+D3", "program": "our DFT code", "values": {"volume": 11.83, "a": 4.811, "b": 5.753, "c": 5.132, "β": 91.3}, "vCPU_hours": 1.5, "longest_run": "Our DFT code, HSE06+D3 relaxation (12 atoms, 24 k-points, 4 steps): 3.5 min on 16 vCPUs (Intel Xeon)"}, {"method": "HSEsol", "program": "our DFT code", "values": {"volume": 11.8, "a": 4.807, "b": 5.749, "c": 5.126, "β": 91.27}, "vCPU_hours": 1.1, "longest_run": "Our DFT code, HSEsol single point with band energies (12 atoms, 32 k-points, bands at 9 k-points): 2.2 min on 16 vCPUs (AMD EPYC)"}, {"method": "PBE0", "program": "our DFT code", "values": {"volume": 12.06, "a": 4.835, "b": 5.797, "c": 5.163, "β": 91.34}, "vCPU_hours": 0.37, "longest_run": "Our DFT code, PBE0 relaxation (12 atoms, 24 k-points, 5 steps): 29 s on 16 vCPUs (Intel Xeon)"}, {"method": "r²SCAN0", "program": "our DFT code", "values": {"volume": 11.87, "a": 4.816, "b": 5.756, "c": 5.138, "β": 91.33}, "vCPU_hours": 0.4, "longest_run": "Our DFT code, r²SCAN0 single point with band energies (12 atoms, 32 k-points, bands at 7 k-points): 41 s on 16 vCPUs (Intel Xeon)"}, {"method": "r²SCANh", "program": "our DFT code", "values": {"volume": 12.0, "a": 4.831, "b": 5.782, "c": 5.155, "β": 91.32}, "vCPU_hours": 0.44, "longest_run": "Our DFT code, r²SCANh relaxation (12 atoms, 24 k-points, 6 steps): 48 s on 16 vCPUs (Intel Xeon)"}]}, "without_a_value": [{"methods": ["r²SCAN-L in VASP"], "why": "Our set-up doesn't run it."}, {"methods": ["OFR2 in VASP"], "why": "Our set-up doesn't run it."}, {"methods": ["AFQMC on the volume, on r²SCAN in our DFT code"], "why": "Our set-up doesn't run it: AFQMC isn't set up for Ta, for want of an atomic dataset with which its Hartree–Fock and RPA parts are known to be sound."}]}